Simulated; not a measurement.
{"formula": "MgMnSn", "space_group": "P4/nmm", "property": "magnetic moments under pressure", "method": {"name": "r²SCAN, from cells of slightly less and more volume with the shape and atoms relaxed, at 0 K", "program": "dft", "known_error": "In our tests of r²SCAN on three strongly magnetic metals, the net moment's fall with pressure was within 12% of the measured one in two of them, but three times too small in YFe₂, and in 29 crystals whose d ln m/d ln V was 1 or more, another meta-GGA found no magnetic order in half, and typically differed by a factor of two in the rest."}, "notes": ["r²SCAN can give V, Cr or Mn moments that are too large, or that the real metal lacks, and may then make it far too soft. In one test, on ten metals in which a third or more of the atoms were of those elements and had at least 1 μB, three bulk moduli were 24 to 43% below the measured ones, and the rest within 18%.", "The values leave out spin–orbit coupling.", "The remaining notes are on the crystal's structure and ground state.", "r²SCAN can give a metal moments that are too large, or that the real one lacks, and can choose the wrong order.", "r²SCAN's large moments on Mn made several metals' volumes over 5% too large in our tests."], "structure": {"origin_choice": 2, "cell": {"a": 4.281, "c": 6.859}, "sites": [["Mg", "2c", 0.25, 0.25, 0.3176], ["Mn", "2a", 0.75, 0.25, 0], ["Sn", "2c", 0.25, 0.25, 0.7433]], "relaxed_in": "r²SCAN", "starting_structure": "a calculated one from the Alexandria database"}, "values": {"log_moment_slope_with_log_volume": 0.48, "hydrostatic_bulk_modulus_GPa": 54.1}, "ground_state": {"method": "r²SCAN", "program": "dft", "energy_above_hull_meV_per_atom": 0, "magnetic_order": "antiferromagnetic"}, "notes_on_the_results": {"notes": ["With 2% less and more volume (steps of 0.02 in ln V), and the shape and atoms relaxed, in the same magnetic order, the pressure changes by +1.13 and −1.04 GPa, which is a bulk modulus of 54.1 GPa. Each 1% of volume changes a by 0.34% and c by 0.31%.", "The integral of the spin density's size, which is 1.45 μB per atom, changes by −0.99% when squeezed and by +0.95% when stretched, so d ln m/d ln V is 0.48."]}, "run_times": {"this_property": ["r²SCAN relaxation in a fixed cell, 5 runs (6 atoms, 640 k-points, spin-polarised): from 14 s (2 steps) to 28 s (4 steps) on 16 vCPUs (Intel Xeon), summing to 98 s."]}}